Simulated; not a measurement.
{"formula": "RhPtGe2", "space_group": "P2_1/m", "property": "Bader charges", "method": {"name": "r²SCAN, with Bader's analysis of the density", "program": "our DFT code", "known_error": "In our tests on over 100 crystals, our DFT code's and VASP's mean charges of an element differed by 0.01 e in the median, and by about 0.3 e at most, in perchlorates, where our DFT code's match a calculation with all the electrons."}, "notes": ["Sites are numbered by element in the order of the structure's list, and are given only where an element's atoms differ by 0.05 e or more.", "A Bader charge is not an oxidation state: in a salt it's usually smaller, and in an alloy it also counts how the atoms share the space.", "Our own script averages the atoms' charges, and gives any maximum of the density on a bond between two like atoms of a non-metal or metalloid to those atoms.", "Electrons between the atoms, as in an electride, count as an atom's unless the density has a maximum there.", "The values leave out spin–orbit coupling."], "structure": {"cell": {"a": 5.542, "b": 3.631, "c": 6.257, "beta": 90.32}, "sites": [["Rh", "2e", 0.0001, 0.25, 0.3005], ["Pt", "2e", 0.5009, 0.25, 0.2031], ["Ge", "2e", 0.1798, 0.25, 0.9198], ["Ge", "2e", 0.7006, 0.25, 0.5831]], "relaxed_in": "r²SCAN", "starting_structure": "a calculated one from the Open Quantum Materials Database"}, "values": {"mean_charges_e": {"Rh": -0.39, "Pt": -0.69, "Ge": 0.54}, "charges_of_unlike_sites_e": {"Ge1": 0.51, "Ge2": 0.57}, "mean_basin_volumes_Å3": {"Rh": 16.4, "Pt": 19.3, "Ge": 13.6}}, "ground_state": {"method": "r²SCAN", "program": "our DFT code", "energy_above_hull_meV_per_atom": 0, "magnetic_order": "none"}, "run_times": {"this_property": ["Our DFT code, r²SCAN single point with Bader charges (8 atoms, 672 k-points): 18 s on 16 vCPUs (AMD EPYC)."]}}